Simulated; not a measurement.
{"material": "amorphous Al₃₈Ge₃₇Ti₂₅ oxide", "family": "optical oxide films and glasses", "design": {"base": "Ge", "second": "Ti", "second_percent": 25, "third": "Al", "third_percent": 38, "fourth": null, "fourth_percent": 0}, "nominal_atomic_percent": {"Al": 13.52, "Ge": 13.17, "O": 64.41, "Ti": 8.9}, "method": "One cell of this glass, which learned potentials quenched from the melt and DFT then relaxed. One cell's values scatter about the glass's. Springs kept the hot anions from pairing. So fast a quench leaves more disorder than a real glass has, and the composition may really crystallise or unmix. VASP then calculated the cells in r²SCAN+rVV10 at one k-point, without spin. A cell counts as relaxed if no force is over 0.15 eV/Å. A learned potential proposes how the ions follow a strain or a field, and directions in which it slides are pinned. That can leave one cell's modulus a fifth too high. The moduli are Voigt's averages, an upper bound. Neighbours are counted within 1.32 times the cation's usual distance to its three nearest anions, and their means are over the cations. The mean bond length averages each kind of bond's median. The formation energy is from the elements' crystals and molecules, whose runs had their own cutoff and k-meshes, with no correction. The electrons' responses are plain r²SCAN's. The spectrum is of independent electrons on a finer mesh, with the empty bands raised by HSE06's shift. Tauc's line is fitted where α is 30,000 to 200,000 per cm, and no gap is given where it ends well below the cells' lowest transitions. The index is at 633 nm, from ε∞ in a finite field, with that spectrum's dispersion.", "check_against_measurements": {"summary": "Against measurements on dense films and bulk glasses of oxides and oxynitrides, this method's mean error, and its root-mean-square error in a change, were: density 1% low and 5% (45 cases); Young's modulus 18% low and 21% (29 cases); index 1% high and 3% (34 cases); dielectric constant κ 3% low and 37% (76 cases); Tauc gap 13% low and 23% (31 cases, and 1 with no value). Over amorphous materials of all sorts, they were 1% high and 2% for 50 bond lengths, and 1% high and 13% for 53 coordination numbers. No formation energy or thermal conductivity was compared.", "properties": {"density": {"bar": "met", "least_change_taken_as_resolved": "12%"}, "Young's modulus": {"bar": "missed, with an error in a change of 21% (23% among films), against a bar of 11% and 64% for predicting no change", "least_change_taken_as_resolved": "26%"}, "refractive index": {"bar": "missed, with an error in a change of 4.1% among films, against a bar of 3.5% and 19% for predicting no change", "least_change_taken_as_resolved": "7%"}, "dielectric constant κ": {"bar": "missed, with an error in a change of 37% (45% among films), against a bar of 15% and 90% for predicting no change", "least_change_taken_as_resolved": "57%"}, "Tauc gap": {"bar": "missed, with an error in a change of 23%, against a bar of 9% and 39% for predicting no change", "least_change_taken_as_resolved": "26%"}, "mean bond length": {"bar": "missed, with an error in a change of 2.7% among films, against a bar of 2% and 22% for predicting no change", "least_change_taken_as_resolved": "4%"}, "mean coordination number": {"bar": "missed, with an error in a change of 13% (15% among films), against a bar of 10% and 69% for predicting no change", "least_change_taken_as_resolved": "17%"}}}, "atoms_in_the_cell": {"Al": 14, "Ge": 14, "O": 67, "Ti": 9}, "density_g_per_cm3": 3.613, "youngs_modulus_gpa": 80.003, "mean_coordination": 4.541, "mean_bond_length_angstrom": 1.807, "formation_energy_ev_per_atom": -2.624, "static_dielectric_constant": 9.953, "refractive_index": 1.818, "tauc_gap_ev": 4.523, "bulk_modulus_gpa": 57.31, "shear_modulus_gpa": 31.563, "electronic_dielectric_constant": 3.205, "hse06_gap_between_levels_at_gamma_ev": 4.384, "failures": [], "structure_from_the_learned_potential": {"cubic_cell_side_angstrom": 11.075, "positions_angstrom": {"Al": [[10.126, 6.899, 2.161], [9.938, 1.226, 2.398], [8.818, 2.358, 9.939], [0.754, 5.395, 8.937], [5.748, 5.941, 8.162], [0.414, 0.526, 10.551], [3.578, 4.641, 10.158], [7.05, 2.073, 7.279], [9.594, 3.857, 7.545], [7.115, 7.855, 1.25], [0.391, 10.675, 4.892], [9.803, 3.994, 1.541], [4.2, 4.035, 2.082], [5.756, 3.533, 4.998]], "Ge": [[1.454, 3.326, 6.598], [1.669, 5.321, 1.086], [4.212, 3.297, 7.721], [8.011, 10.429, 6.567], [7.765, 5.858, 5.727], [10.156, 7.746, 5.032], [7.181, 5.237, 2.676], [10.848, 0.825, 7.668], [8.933, 8.795, 8.963], [3.338, 1.684, 10.953], [0.462, 8.106, 7.794], [4.528, 1.397, 2.909], [7.182, 2.35, 1.346], [2.449, 10.138, 8.416]], "O": [[2.414, 6.933, 1.174], [10.209, 1.277, 9.418], [4.791, 10.87, 3.572], [0.853, 0.372, 6.384], [11.017, 2.836, 2.123], [2.886, 9.137, 9.891], [6.635, 9.364, 2.097], [8.841, 8.128, 1.816], [0.894, 7.123, 9.157], [6.385, 6.743, 2.461], [4.726, 2.997, 3.638], [9.297, 0.535, 6.798], [6.891, 4.851, 4.39], [6.416, 6.336, 6.634], [1.525, 4.815, 7.474], [2.722, 1.214, 3.094], [0.066, 8.222, 1.362], [10.459, 9.437, 8.29], [4.203, 5.086, 0.608], [4.282, 2.308, 1.287], [4.738, 4.076, 6.26], [7.061, 5.136, 9.009], [1.807, 4.952, 10.381], [7.722, 6.512, 0.189], [5.518, 2.219, 8.236], [1.889, 8.968, 7.267], [1.717, 1.385, 0.288], [8.696, 9.494, 10.565], [7.348, 10.254, 4.996], [9.123, 7.102, 9.088], [1.82, 9.836, 4.317], [8.453, 7.238, 4.942], [4.275, 5.481, 3.11], [6.874, 0.333, 7.565], [2.294, 3.99, 2.093], [6.358, 1.198, 2.389], [10.942, 2.674, 7.199], [8.908, 5.32, 2.429], [7.397, 1.747, 10.816], [8.961, 4.735, 6.232], [9.081, 3.821, 10.976], [6.396, 3.937, 1.73], [4.993, 7.334, 8.88], [10.868, 7.133, 6.531], [3.489, 2.946, 9.775], [6.047, 9.778, 9.528], [3.987, 10.711, 7.841], [4.388, 0.435, 10.403], [7.944, 8.977, 7.53], [10.889, 6.938, 3.716], [1.374, 3.293, 4.856], [2.794, 2.388, 7.211], [8.353, 2.79, 8.262], [10.32, 0.486, 0.848], [2.512, 9.745, 1.496], [10.188, 9.482, 5.094], [8.687, 2.564, 2.22], [8.825, 10.834, 2.56], [0.359, 9.815, 10.751], [5.296, 7.879, 0.529], [6.875, 2.408, 5.63], [3.923, 8.195, 3.226], [10.99, 5.466, 1.271], [1.295, 0.33, 8.88], [4.321, 4.895, 8.59], [10.194, 4.779, 8.899], [0.069, 0.941, 3.71]], "Ti": [[8.464, 5.596, 9.958], [7.088, 10.581, 3.193], [9.8, 9.627, 0.953], [1.34, 2.423, 3.27], [4.354, 6.887, 2.088], [3.169, 9.84, 3.241], [5.368, 0.226, 8.833], [1.62, 8.686, 0.417], [4.779, 8.591, 10.035]]}}, "structure_relaxed_by_dft": {"cubic_cell_side_angstrom": 11.001, "positions_angstrom": {"Al": [[10.034, 6.871, 2.133], [9.833, 1.238, 2.392], [8.741, 2.321, 9.869], [0.728, 5.367, 8.926], [5.613, 5.762, 7.819], [0.424, 0.553, 10.487], [3.495, 4.572, 10.152], [7.041, 1.983, 7.212], [9.527, 3.834, 7.476], [7.006, 7.791, 1.18], [0.358, 10.64, 4.87], [9.701, 3.987, 1.513], [4.157, 4.0, 2.161], [5.775, 3.54, 5.044]], "Ge": [[1.484, 3.349, 6.562], [1.637, 5.284, 1.134], [4.256, 3.238, 7.83], [8.054, 10.307, 6.435], [7.745, 5.896, 5.656], [10.144, 7.713, 4.976], [7.107, 5.229, 2.651], [10.806, 0.823, 7.618], [8.876, 8.76, 8.89], [3.359, 1.599, 10.923], [0.487, 8.06, 7.755], [4.469, 1.389, 3.005], [7.08, 2.336, 1.34], [2.468, 10.092, 8.328]], "O": [[2.363, 6.906, 1.199], [10.153, 1.275, 9.354], [4.731, 10.763, 3.607], [0.916, 0.376, 6.345], [10.916, 2.837, 2.093], [2.875, 9.072, 9.799], [6.52, 9.334, 1.948], [8.738, 8.06, 1.729], [0.907, 7.094, 9.145], [6.313, 6.743, 2.471], [4.652, 2.999, 3.754], [9.272, 0.573, 6.686], [6.863, 4.819, 4.365], [6.43, 6.54, 6.501], [1.557, 4.803, 7.488], [2.663, 1.213, 3.172], [0.041, 8.204, 1.337], [10.424, 9.415, 8.234], [4.086, 5.03, 0.681], [4.234, 2.282, 1.357], [5.121, 4.211, 6.538], [7.003, 5.119, 8.765], [1.742, 4.864, 10.363], [7.539, 6.396, 0.162], [5.552, 2.121, 8.239], [1.918, 8.899, 7.189], [1.723, 1.378, 0.336], [8.623, 9.531, 10.454], [7.273, 10.141, 4.914], [9.104, 7.078, 9.114], [1.696, 9.716, 4.233], [8.462, 7.192, 4.76], [4.245, 5.456, 3.166], [6.915, 0.246, 7.525], [2.246, 3.967, 2.173], [6.286, 1.207, 2.437], [10.909, 2.674, 7.164], [8.831, 5.307, 2.41], [7.315, 1.699, 10.743], [8.905, 4.724, 6.164], [8.955, 3.794, 10.89], [6.28, 3.917, 1.745], [4.909, 7.204, 8.631], [10.799, 7.081, 6.496], [3.466, 2.868, 9.715], [6.055, 9.567, 9.443], [4.028, 10.641, 7.778], [4.446, 0.385, 10.376], [7.984, 8.845, 7.387], [10.9, 6.944, 3.646], [1.321, 3.367, 4.826], [2.937, 2.451, 6.975], [8.31, 2.746, 8.189], [10.235, 0.524, 0.836], [2.519, 9.72, 1.462], [10.065, 9.459, 5.125], [8.587, 2.571, 2.214], [8.74, 10.748, 2.515], [0.359, 9.777, 10.666], [5.178, 7.723, 0.471], [6.799, 2.278, 5.559], [3.869, 8.135, 3.238], [10.883, 5.442, 1.253], [1.348, 0.381, 8.832], [4.236, 4.856, 8.628], [10.105, 4.748, 8.839], [0.006, 0.975, 3.721]], "Ti": [[8.331, 5.548, 9.829], [6.996, 10.481, 3.128], [9.713, 9.593, 0.931], [1.292, 2.446, 3.271], [4.298, 6.837, 2.092], [3.104, 9.759, 3.227], [5.433, 0.128, 8.799], [1.613, 8.643, 0.396], [4.728, 8.392, 9.85]]}}, "run_times": ["melt and quench on the learned potential PET-MAD-S 1.6 (with VASP's single points, to correct its pressure), 6 runs (96 to 104 atoms): 6,625 to 7,726 s each on 4 vCPUs (AMD EPYC).", "r²SCAN+rVV10 relaxation in VASP, 6 runs (96 to 104 atoms): 1,055 to 2,399 s each on 16 vCPUs (AMD EPYC, Intel Xeon).", "r²SCAN response to a field in VASP, 4 runs (101 to 104 atoms): 1,467 to 2,743 s each on 16 vCPUs (AMD EPYC, Intel Xeon).", "r²SCAN+rVV10 force constants in VASP, 4 runs (101 to 104 atoms): 936 to 1,376 s each on 16 vCPUs (AMD EPYC, Intel Xeon).", "r²SCAN+rVV10 elastic constants in VASP, 6 runs (96 to 104 atoms): 1,632 to 2,707 s each on 16 vCPUs (AMD EPYC, Intel Xeon).", "HSE06 levels in VASP, 4 runs (101 to 104 atoms): 251 to 418 s each on 16 vCPUs (AMD EPYC, Intel Xeon).", "r²SCAN optical spectrum in VASP, 4 runs (101 to 104 atoms): 808 to 1,142 s each on 16 vCPUs (AMD EPYC, Intel Xeon)."]}